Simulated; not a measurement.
{"formula": "RaH2SiP4O14", "space_group": "P-1", "property": "band gap", "method": {"name": "HSE06, without phonons or spin–orbit coupling, but for the values that name the coupling", "program": "dft"}, "notes": ["The change that spin–orbit coupling makes to the gap is from HSE06 made self-consistent with it.", "The remaining notes are on the crystal's structure and ground state.", "Nearly all the compounds of Ra from which the hull is built are copies of like elements' compounds, so a missing competing phase is likelier than usual."], "values": {"band_gap_eV": 7.68, "gap_type": "direct", "valence_top_at": "Γ", "conduction_bottom_at": "Γ", "least_direct_gap_eV": 7.68, "band_gap_with_spin_orbit_eV": 7.68, "least_direct_gap_with_spin_orbit_eV": 7.68}, "structure": {"cell": {"a": 4.637, "b": 6.625, "c": 9.122, "alpha": 76.3, "beta": 85.4, "gamma": 75.49}, "sites": [["Ra", "1a", 0, 0, 0], ["H", "2i", 0.4642, 0.4495, 0.1741], ["Si", "1b", 0, 0, 0.5], ["P", "2i", 0.0902, 0.5684, 0.7349], ["P", "2i", 0.411, 0.1734, 0.6623], ["O", "2i", 0.0736, 0.2231, 0.3654], ["O", "2i", 0.122, 0.548, 0.1705], ["O", "2i", 0.1485, 0.0794, 0.6447], ["O", "2i", 0.2841, 0.4293, 0.6257], ["O", "2i", 0.3138, 0.6177, 0.8325], ["O", "2i", 0.3545, 0.8503, 0.462], ["O", "2i", 0.4918, 0.9007, 0.1775]], "relaxed_in": "r²SCAN", "starting_structure": "a guess, made by putting other elements into another crystal's structure, with its cell estimated from like compounds, by learned potentials and a fit to DFT's volumes"}, "ground_state": {"method": "r²SCAN", "program": "dft", "energy_above_hull_meV_per_atom": 0, "band_gap_eV": 6.5, "band_gap_with_spin_orbit_eV": 6.51, "magnetic_order": "none"}, "notes_on_the_results": {"on_the_method": {"known_error": "In our tests on 19 crystals other than halides to which it gave over 6 eV, HSE06 missed the measured gap, mostly an edge of absorption, by 0.65 eV on average, and was usually too narrow."}}, "run_times": {"this_property": ["HSE06 single point with band energies (22 atoms, 24 k-points, bands at 5 k-points): 18 s on 16 vCPUs (Intel Xeon).", "HSE06 single point (22 atoms, 18 k-points): 14 s on 16 vCPUs (Intel Xeon).", "HSE06+SOC single point (22 atoms, 18 k-points): 8.0 min on 32 vCPUs (Intel Xeon).", "Together these used 4.4 vCPU-hours."]}}